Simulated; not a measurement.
{"formula": "KBaB5O9", "space_group": "P2_1/c", "property": "elastic stiffness", "method": {"name": "r²SCAN, from the stresses under strains of about 1% with the atoms relaxed, at 0 K", "program": "dft", "known_error": "In our tests of r²SCAN on semiconductors and insulators without moments, the bulk modulus was typically 6% from the measured one (167 crystals), and the shear modulus 4%, mostly too high (57)."}, "notes": ["The constants are the independent ones, in Voigt's notation, with x along a and y in the plane of a and b.", "The first three moduli are a polycrystal's, as Hill's means of Reuss's and Voigt's bounds, and they give the sound speeds and the Debye temperature. The hydrostatic bulk modulus is a single crystal's, in the limit of zero pressure. The minimum conductivity is Cahill's estimate of what vibrations alone would carry in the same solid fully disordered, at high temperature, and isn't the crystal's.", "An elastically stable crystal can still have unstable vibrations.", "The remaining notes are on the crystal's structure and ground state.", "The gap in r²SCAN is typically 20 to 30% too narrow, by our tests."], "caution": "Some of these results are doubtful; see the notes after them.", "values": {"bulk_modulus_GPa": 35.6, "shear_modulus_GPa": 22.5, "young_modulus_GPa": 55.8, "poisson_ratio": 0.24, "elastically_stable": true, "elastic_constants_GPa": {"C11": 139, "C12": 27.1, "C13": 15.2, "C22": 67.1, "C23": 23.9, "C33": 36.9, "C44": 12.9, "C55": 31.3, "C66": 27.4, "C15": -8.6, "C25": -3.2, "C35": -10.3, "C46": 1.7}, "density_g_per_cm3": 3.09, "hydrostatic_bulk_modulus_GPa": 29.5, "bulk_modulus_bounds_GPa": [29.5, 41.7], "shear_modulus_bounds_GPa": [19.0, 26.1], "universal_anisotropy_index": 2.3, "bulk_over_shear_modulus": 1.58, "young_moduli_along_x_y_z_GPa": [125, 48.8, 25.6], "linear_compressibilities_along_x_y_z_per_TPa": [4.15, 4.78, 25.1], "longitudinal_sound_speed_km_per_s": 4.61, "transverse_sound_speed_km_per_s": 2.7, "mean_sound_speed_km_per_s": 2.99, "debye_temperature_K": 383, "minimum_lattice_thermal_conductivity_W_per_m_K": 1.0}, "structure": {"cell": {"a": 6.73, "b": 8.36, "c": 14.311, "beta": 92.75}, "sites": [["K", "4e", 0.0136, 0.1425, 0.4024], ["Ba", "4e", 0.4272, 0.5322, 0.7267], ["B", "4e", 0.0388, 0.2085, 0.6796], ["B", "4e", 0.104, 0.5191, 0.3085], ["B", "4e", 0.2956, 0.7276, 0.3977], ["B", "4e", 0.3417, 0.1919, 0.571], ["B", "4e", 0.433, 0.691, 0.0578], ["O", "4e", 0.0576, 0.1178, 0.2064], ["O", "4e", 0.1266, 0.1218, 0.7618], ["O", "4e", 0.1516, 0.1733, 0.5959], ["O", "4e", 0.1666, 0.6665, 0.8413], ["O", "4e", 0.2547, 0.5594, 0.3718], ["O", "4e", 0.2847, 0.7499, 0.4975], ["O", "4e", 0.3801, 0.1586, 0.4792], ["O", "4e", 0.4065, 0.6711, 0.1487], ["O", "4e", 0.4924, 0.2432, 0.6315]], "relaxed_in": "r²SCAN", "starting_structure": "a calculated one from the Materials Project"}, "ground_state": {"method": "r²SCAN", "program": "dft", "energy_above_hull_meV_per_atom": 0, "magnetic_order": "none"}, "notes_on_the_results": {"notes": ["The crystal is so anisotropic that its polycrystal's moduli are only a rough guide."]}, "run_times": {"this_property": ["r²SCAN relaxation in a fixed cell for the elastic constants, 9 runs (64 atoms, 24 k-points): from 35 s (3 steps) to 2.7 min (7 steps) on 16 vCPUs (Intel Xeon), summing to 12 min."]}}